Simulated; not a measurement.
{"material": "amorphous La₀.₆Ta₀.₄O₁.₃₈N₀.₃₅ on GaN", "family": "amorphous insulators on GaN and silicon carbide", "design": {"channel": "GaN", "host": "La", "guest": "Ta", "share": 0.4, "nitrogen": 0.2}, "what": "one cell of amorphous La₀.₆Ta₀.₄O₁.₃₈N₀.₃₅", "formula": "La21Ta14N13O47", "method": "Quenched from the melt with the learned potential PET-MAD, which also gave the vibrations, and relaxed with its cell in r²SCAN (our DFT code). The gap with vibrations is from one snapshot, so its difference from the gap at rest is noisy. A gap is at Γ. It passes over one filled level for every 20 anions, and up to as many empty ones that are spread over fewer than ten atoms. The optical permittivity is from r²SCAN in VASP.", "check_against_measurements": {"summary": "Barriers for holes were compared with 18 photoemission values from three groups, mostly of simple oxides on GaN. A change of insulator within one group's values was 0.63 eV off, against 1.03 eV for predicting no change, but among the metal oxides alone it was hardly better than predicting no change. Barriers for electrons failed the same check (1.6 eV off, no better than no change), and oxynitrides, the interface's own dipole and the other properties are unchecked.", "properties": {"barrier for holes": {"bar": "missed, with an error in a change of 0.63 eV, where 0.5 was allowed and predicting no change gives 1.03", "least_change_taken_as_resolved": "0.65 eV"}}, "failed": {"barrier for electrons": "an error in a change of 1.63 eV, against a bar of 0.50 and 1.60 for predicting no change"}}, "known_limit": "Against 12 measured cases on GaN and SiC, ten of this method's conduction edges were within about 0.8 eV, as often high as low. MgO's was about 3 eV too low, and that of an oxide of Al and Ti 1.5 eV too high. So a change in the barrier for electrons between insulators was no better than predicting none.", "caveats": ["By our own rule, a cell is partly crystallised if its cations' strongest Bragg peak is over half a perfect crystal's. Glassy ones have 0.15 to 0.4 of it, and some lie between.", "The hybrid's gaps of these glasses can miss those of real films by about 2 eV either way. Silica's is 9.9 eV against a measured 8.9 (Afanas'ev and Stesmans, 2000), and MgO's barriers on GaN are 2.3 eV for holes and 0.1 for electrons, against a measured 1.2 and 2.8 (Supardan and colleagues, 2019)."], "quench_ps": 13.8, "partly_crystallised": false, "density_g_cm3": 7.104, "optical_permittivity_zz": 4.81, "gap_ev": {"r2scan": 3.49, "hse06": 4.403, "dielectric_dependent_pbe0": 4.811, "dielectric_dependent_pbe0_with_vibrations": 4.566}, "cations": {"La": {"anions_around": 6.952, "median_bond_angstrom": 2.538}, "Ta": {"anions_around": 5.5, "median_bond_angstrom": 1.966}}, "largest_force_left_ev_angstrom": 0.298, "structure_from_learned_potential": {"lattice_angstrom": [[11.512, 0.0, 0.0], [0.0, 11.512, 0.0], [0.0, 0.0, 11.512]], "sites_fractional": [["O", 0.2874, 0.494, 0.4433], ["La", 0.5578, 0.0383, 0.6724], ["Ta", 0.4128, 0.8356, 0.9755], ["O", 0.7541, 0.3851, 0.3174], ["Ta", 0.1246, 0.4282, 0.9256], ["O", 0.4251, 0.897, 0.8055], ["N", 0.4939, 0.4397, 0.7395], ["O", 0.6438, 0.0906, 0.4934], ["La", 0.6511, 0.345, 0.1516], ["O", 0.7122, 0.3693, 0.7336], ["La", 0.3731, 0.365, 0.5708], ["La", 0.0978, 0.6907, 0.7295], ["Ta", 0.8962, 0.8268, 0.1724], ["N", 0.9317, 0.21, 0.3574], ["O", 0.762, 0.7663, 0.2621], ["La", 0.8444, 0.5223, 0.8617], ["O", 0.9007, 0.2005, 0.6313], ["La", 0.0351, 0.3337, 0.6691], ["Ta", 0.9285, 0.5648, 0.5075], ["O", 0.5489, 0.1833, 0.8415], ["O", 0.3957, 0.144, 0.543], ["O", 0.4794, 0.3152, 0.2772], ["N", 0.8832, 0.9672, 0.2994], ["O", 0.2505, 0.7814, 0.8986], ["La", 0.3712, 0.5591, 0.8615], ["N", 0.2939, 0.7509, 0.3859], ["Ta", 0.6281, 0.4909, 0.6328], ["Ta", 0.7561, 0.7532, 0.6702], ["La", 0.4965, 0.1303, 0.3472], ["N", 0.2299, 0.1088, 0.7553], ["O", 0.0084, 0.1012, 0.1231], ["O", 0.5045, 0.8764, 0.4161], ["O", 0.545, 0.5954, 0.5305], ["La", 0.7219, 0.9075, 0.4189], ["La", 0.9243, 0.014, 0.7142], ["O", 0.2966, 0.6498, 0.6886], ["La", 0.7027, 0.0458, 0.9648], ["O", 0.8692, 0.9118, 0.5517], ["N", 0.4822, 0.6934, 0.9655], ["La", 0.6548, 0.7201, 0.0758], ["O", 0.0568, 0.5849, 0.9035], ["O", 0.9171, 0.6847, 0.0865], ["O", 0.2408, 0.5063, 0.0298], ["O", 0.9933, 0.4163, 0.4717], ["Ta", 0.1945, 0.6173, 0.399], ["Ta", 0.2542, 0.9358, 0.7999], ["O", 0.522, 0.7225, 0.2348], ["O", 0.5484, 0.9161, 0.0276], ["N", 0.2168, 0.3958, 0.798], ["O", 0.8886, 0.5827, 0.3478], ["O", 0.6674, 0.5425, 0.1594], ["Ta", 0.2382, 0.0927, 0.5935], ["O", 0.3837, 0.9888, 0.2603], ["Ta", 0.5841, 0.3462, 0.8481], ["La", 0.9467, 0.4194, 0.254], ["O", 0.0857, 0.0361, 0.5571], ["O", 0.461, 0.3691, 0.9679], ["O", 0.812, 0.9061, 0.0551], ["O", 0.6945, 0.4066, 0.9536], ["N", 0.6912, 0.6188, 0.7393], ["O", 0.1427, 0.3175, 0.2837], ["O", 0.1633, 0.0699, 0.3478], ["O", 0.1348, 0.2838, 0.0217], ["La", 0.2055, 0.017, 0.1503], ["La", 0.6787, 0.5834, 0.3521], ["O", 0.8031, 0.6966, 0.5237], ["La", 0.0404, 0.8951, 0.4216], ["La", 0.4263, 0.7578, 0.585], ["La", 0.3133, 0.376, 0.1851], ["N", 0.0617, 0.843, 0.2031], ["La", 0.1349, 0.6953, 0.0795], ["O", 0.1395, 0.5703, 0.2538], ["O", 0.7008, 0.1289, 0.2273], ["O", 0.7688, 0.4791, 0.5351], ["Ta", 0.9671, 0.2253, 0.9982], ["O", 0.8939, 0.1134, 0.9059], ["O", 0.9549, 0.5358, 0.6787], ["Ta", 0.8714, 0.1186, 0.2314], ["O", 0.8838, 0.7747, 0.7661], ["O", 0.3222, 0.8196, 0.1251], ["N", 0.1823, 0.251, 0.5352], ["O", 0.5698, 0.3548, 0.5338], ["N", 0.8595, 0.2753, 0.1088], ["N", 0.0694, 0.6681, 0.5025], ["La", 0.764, 0.2689, 0.4953], ["O", 0.2975, 0.9309, 0.6248], ["N", 0.9714, 0.3576, 0.8822], ["La", 0.3293, 0.207, 0.924], ["O", 0.719, 0.0009, 0.7786], ["O", 0.6235, 0.8455, 0.6228], ["Ta", 0.4095, 0.8259, 0.288], ["O", 0.327, 0.1903, 0.1189], ["O", 0.1006, 0.892, 0.7643], ["Ta", 0.0991, 0.2106, 0.3945], ["O", 0.283, 0.0029, 0.9542]]}, "structure_after_r2scan": {"lattice_angstrom": [[10.83, 0.203, 0.213], [0.203, 11.747, 0.336], [0.213, 0.336, 11.748]], "sites_fractional": [["O", 0.2766, 0.5074, 0.4189], ["La", 0.5402, 0.0379, 0.685], ["Ta", 0.45, 0.8452, 0.9975], ["O", 0.7178, 0.4161, 0.3033], ["Ta", 0.1327, 0.4431, 0.9051], ["O", 0.463, 0.9755, 0.8914], ["N", 0.4742, 0.4199, 0.7598], ["O", 0.6383, 0.0846, 0.4979], ["La", 0.6412, 0.3593, 0.1374], ["O", 0.7261, 0.3762, 0.7601], ["La", 0.3269, 0.4167, 0.594], ["La", 0.0929, 0.6701, 0.7158], ["Ta", 0.9054, 0.863, 0.1865], ["N", 0.9099, 0.2387, 0.3095], ["O", 0.7717, 0.7855, 0.262], ["La", 0.8186, 0.5373, 0.8737], ["O", 0.9231, 0.2016, 0.5431], ["La", 0.9872, 0.3256, 0.6864], ["Ta", 0.9276, 0.5577, 0.5018], ["O", 0.5589, 0.181, 0.8373], ["O", 0.3876, 0.0817, 0.5234], ["O", 0.464, 0.3251, 0.2605], ["N", 0.8921, 0.9887, 0.3073], ["O", 0.3035, 0.7804, 0.9102], ["La", 0.4282, 0.5975, 0.8625], ["N", 0.2975, 0.7519, 0.3791], ["Ta", 0.6171, 0.4651, 0.6339], ["Ta", 0.7376, 0.7385, 0.6643], ["La", 0.4652, 0.1381, 0.328], ["N", 0.2665, 0.0945, 0.7582], ["O", 0.0243, 0.1435, 0.1141], ["O", 0.5471, 0.7958, 0.3981], ["O", 0.514, 0.5605, 0.5325], ["La", 0.7175, 0.9191, 0.4268], ["La", 0.9238, 0.9791, 0.7257], ["O", 0.3039, 0.6318, 0.6853], ["La", 0.6782, 0.0471, 0.9724], ["O", 0.8769, 0.8891, 0.5619], ["N", 0.5513, 0.7275, 0.9476], ["La", 0.7024, 0.7029, 0.0869], ["O", 0.0499, 0.5966, 0.902], ["O", 0.9164, 0.7614, 0.061], ["O", 0.2632, 0.5162, 0.9936], ["O", 0.9998, 0.4145, 0.4722], ["Ta", 0.1849, 0.629, 0.3645], ["Ta", 0.2521, 0.9299, 0.8247], ["O", 0.53, 0.669, 0.22], ["O", 0.5715, 0.898, 0.096], ["N", 0.174, 0.4287, 0.7535], ["O", 0.8797, 0.5823, 0.3458], ["O", 0.8026, 0.5215, 0.0898], ["Ta", 0.2342, 0.0993, 0.5987], ["O", 0.3984, 0.9611, 0.2811], ["Ta", 0.5788, 0.3417, 0.8603], ["La", 0.9364, 0.4428, 0.231], ["O", 0.1166, 0.9837, 0.5935], ["O", 0.4746, 0.3089, 0.0035], ["O", 0.8478, 0.9898, 0.0852], ["O", 0.6206, 0.471, 0.9487], ["N", 0.6424, 0.6147, 0.7195], ["O", 0.1335, 0.3291, 0.2968], ["O", 0.1385, 0.0932, 0.3799], ["O", 0.1667, 0.295, 0.9925], ["La", 0.199, 0.0154, 0.1787], ["La", 0.6585, 0.5967, 0.37], ["O", 0.7857, 0.6854, 0.5194], ["La", 0.05, 0.8961, 0.4333], ["La", 0.4234, 0.7504, 0.5703], ["La", 0.2917, 0.3677, 0.1623], ["N", 0.0731, 0.8283, 0.2293], ["La", 0.1366, 0.7101, 0.0585], ["O", 0.14, 0.5735, 0.2207], ["O", 0.6793, 0.1498, 0.2512], ["O", 0.7606, 0.4592, 0.5341], ["Ta", 0.9634, 0.2259, 0.9743], ["O", 0.9591, 0.1503, 0.8389], ["O", 0.936, 0.537, 0.6704], ["Ta", 0.8578, 0.1277, 0.2096], ["O", 0.8595, 0.7441, 0.7726], ["O", 0.3348, 0.8055, 0.1309], ["N", 0.1727, 0.2506, 0.5569], ["O", 0.5518, 0.3355, 0.564], ["N", 0.8018, 0.2234, 0.0462], ["N", 0.0665, 0.6634, 0.489], ["La", 0.7335, 0.2618, 0.4503], ["O", 0.3604, 0.8887, 0.6989], ["N", 0.9632, 0.3792, 0.9003], ["La", 0.3407, 0.1707, 0.9383], ["O", 0.7263, 0.9929, 0.7967], ["O", 0.6148, 0.8521, 0.6221], ["Ta", 0.4284, 0.8004, 0.2767], ["O", 0.3295, 0.1612, 0.1507], ["O", 0.0981, 0.8695, 0.8041], ["Ta", 0.0601, 0.2335, 0.4156], ["O", 0.2344, 0.9904, 0.9783]]}, "run_times": ["r²SCAN and HSE06 on the channel's crystal in our DFT code (4 atoms): 11 s on 16 vCPUs (Intel Xeon).", "melt, quench and vibrations of the glass with PET-MAD, 6 runs (95 atoms): 1,304 to 1,550 s each on 4 vCPUs (AMD EPYC, Intel Xeon).", "r²SCAN relaxation of the glass in our DFT code, 6 runs (95 atoms): 236 to 1,063 s each on 16 vCPUs (Intel Xeon).", "levels of the glass in our DFT code, once with HSE06 and twice with dielectric-dependent PBE0, 6 runs (95 atoms): 405 to 642 s each on 16 vCPUs (Intel Xeon).", "melt and quench of the insulator on the channel with PET-MAD, 10 runs (277 atoms): 941 to 5,891 s each on 16 vCPUs (AMD EPYC, Intel Xeon).", "r²SCAN relaxation of the stack in our DFT code, 10 runs (367 atoms): 528 to 1,351 s each on 16 vCPUs (Intel Xeon)."]}